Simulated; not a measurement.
{"formula": "Cu2CdSiTe2Se2", "space_group": "Fmm2", "property": "Seebeck coefficient against doping and temperature", "of": {"carriers": "holes"}, "method": {"name": "Boltzmann equation at a constant relaxation time, on r²SCAN's bands with spin–orbit coupling and without rVV10", "program": "The DFT code and BoltzTraP2 26.3.1", "known_error": "In our tests on 18 doped crystals with gaps under 1 eV in r²SCAN, it missed 76 measured coefficients by 24 μV/K in the median, and nine in ten by under 100."}, "notes": ["BoltzTraP2 interpolated the bands from 258 k-points that symmetry leaves distinct, and misses further points near the edges by about 1 meV.", "The undoped values hang on the gap, and the coefficient above all on the assumption that electrons and holes have the same relaxation time. At 300 K they hold only for a perfect crystal, since a real one's defects can outnumber so few carriers. At 300 K the coefficient can be tens of μV/K off, since the sums count no state over 18 kT from the Fermi level.", "Each mass is that of one parabolic band with as many holes and the same conductivity or Seebeck coefficient. Those are of the holes alone, and count the undoped crystal's own among them.", "The values without an axis are for grains of all orientations side by side.", "While one sign of carrier conducts, the coefficient depends on how the relaxation time changes with energy, and not on its length. The second set of values has scattering in proportion to the density of states, which in doped crystals missed measurements by more, nearly always falling short, and sometimes had the wrong sign.", "Doping only moves the Fermi level in the static crystal's bands, which is crude at 10²¹ per cm³. Phonon drag and polarons are left out, and whether the crystal can be so doped or so heated isn't calculated.", "The remaining notes are on the crystal's structure and ground state.", "r²SCAN+rVV10 puts Cu's and Ag's filled d levels too high, so such a compound's gap is typically 0.6 to 1.1 eV too narrow, and can close."], "caution": "Some of these results are doubtful; see the notes after them.", "values": {"net_doping_per_cm3": [1e+18, 1e+19, 1e+20, 1e+21], "seebeck_coefficient_microvolt_per_K": {"300 K": [426, 243, 118, 71], "600 K": [521, 398, 231, 119], "900 K": [-103, 391, 308, 154]}, "seebeck_coefficient_with_scattering_by_density_of_states_microvolt_per_K": {"300 K": [323, 144, 37, 7], "600 K": [193, 259, 100, 30], "900 K": [-311, -11, 159, 56]}, "seebeck_coefficient_by_axis_microvolt_per_K": {"a": {"300 K": [418, 234, 111, 83], "600 K": [540, 395, 234, 127], "900 K": [-23, 420, 311, 154]}, "b": {"300 K": [439, 260, 142, 63], "600 K": [461, 422, 251, 127], "900 K": [-235, 330, 332, 180]}, "c": {"300 K": [441, 258, 123, 47], "600 K": [511, 391, 215, 93], "900 K": [-129, 362, 284, 135]}}, "conductivity_over_relaxation_time_1e18_per_ohm_m_s": {"300 K": [0.056, 0.52, 4.1, 31], "600 K": [0.044, 0.4, 3.7, 29], "900 K": [0.23, 0.38, 3.2, 27]}, "conductivity_over_relaxation_time_by_axis_1e18_per_ohm_m_s": {"a": {"300 K": [0.11, 0.99, 7.2, 58], "600 K": [0.078, 0.72, 6.5, 55], "900 K": [0.34, 0.66, 5.8, 50]}, "b": {"300 K": [0.018, 0.17, 1.6, 14], "600 K": [0.018, 0.16, 1.5, 13], "900 K": [0.17, 0.18, 1.4, 13]}, "c": {"300 K": [0.042, 0.41, 3.7, 22], "600 K": [0.036, 0.33, 3.0, 20], "900 K": [0.19, 0.29, 2.4, 18]}}, "undoped_seebeck_coefficient_microvolt_per_K": {"300 K": -501, "600 K": -280, "900 K": -199}, "undoped_seebeck_coefficient_with_scattering_by_density_of_states_microvolt_per_K": {"300 K": -804, "600 K": -435, "900 K": -310}, "undoped_seebeck_coefficient_by_axis_microvolt_per_K": {"a": {"300 K": -260, "600 K": -181, "900 K": -137}, "b": {"300 K": -816, "600 K": -434, "900 K": -293}, "c": {"300 K": -580, "600 K": -293, "900 K": -216}}, "undoped_conductivity_over_relaxation_time_1e18_per_ohm_m_s": {"300 K": 4.2e-05, "600 K": 0.023, "900 K": 0.26}, "undoped_conductivity_over_relaxation_time_by_axis_1e18_per_ohm_m_s": {"a": {"300 K": 5.5e-05, "600 K": 0.031, "900 K": 0.37}, "b": {"300 K": 3.3e-05, "600 K": 0.018, "900 K": 0.21}, "c": {"300 K": 3.9e-05, "600 K": 0.02, "900 K": 0.22}}, "undoped_carriers_of_each_sign_per_cm3": {"300 K": 180000000000000.0, "600 K": 1.3e+17, "900 K": 1.8e+18}, "fermi_level_below_the_valence_band_top_eV": {"300 K": [-0.06, 0.01, 0.1, 0.27], "600 K": [-0.2, -0.08, 0.06, 0.25], "900 K": [-0.31, -0.2, -0.01, 0.22]}, "conductivity_mass_in_electron_masses": {"300 K": [0.51, 0.54, 0.68, 0.9], "600 K": [0.69, 0.7, 0.76, 0.96], "900 K": [0.84, 0.85, 0.88, 1.0]}, "seebeck_mass_in_electron_masses": {"300 K": [0.59, 0.64, 0.95, 2.5], "600 K": [1.1, 1.1, 1.3, 2.2], "900 K": [1.6, 1.6, 1.7, 2.1]}, "highest_power_factor_over_relaxation_time_1e10_W_per_m_K2_s": {"300 K": 16, "600 K": 42, "900 K": 65}, "doping_at_that_power_factor_per_cm3": {"300 K": 1e+21, "600 K": 1e+21, "900 K": 1e+21}, "seebeck_coefficient_at_that_power_factor_microvolt_per_K": {"300 K": 71, "600 K": 119, "900 K": 154}, "with_a_coefficient_of_at_least_100_microvolt_per_K": {"highest_power_factor_over_relaxation_time_1e10_W_per_m_K2_s": {"300 K": 7.1}, "doping_at_that_power_factor_per_cm3": {"300 K": 2e+20}, "seebeck_coefficient_at_that_power_factor_microvolt_per_K": {"300 K": 100}}, "gap_of_these_bands_eV": 0.52}, "structure": {"cell": {"a": 8.347, "b": 8.419, "c": 11.27}, "sites": [["Cu", "8b", 0.25, 0.25, 0], ["Cd", "4a", 0, 0, 0.2271], ["Si", "4a", 0, 0, 0.7296], ["Te", "8c", 0, 0.2308, 0.8715], ["Se", "8d", 0.2215, 0, 0.6047]], "relaxed_in": "r²SCAN+rVV10", "starting_structure": "a calculated one from the Open Quantum Materials Database"}, "ground_state": {"method": "r²SCAN+rVV10", "program": "dft", "energy_above_hull_meV_per_atom": 32, "magnetic_order": "none"}, "notes_on_the_results": {"notes": ["The undoped crystal's own electrons and holes change the coefficient by 10 μV/K or more up to 10¹⁸ per cm³ at 600 K and up to 10¹⁹ at 900 K, and the second set's often at heavier doping and lower temperature too. Those values, of which some even have their sign reversed, hang on the gap, and on giving electrons and holes the same relaxation time. r²SCAN usually makes a gap too narrow. HSE06 gives these bands a gap of 1.08 eV.", "The bands have a gap of 0.52 eV, against a gap of 0.60 eV without spin–orbit coupling.", "Within 0.3 eV of their top, the valence bands have maxima at Γ (one valley), at Γ (one valley, 0.12 eV lower) and at the zone-boundary point k = (1, 0, 0) (one valley, 0.18 eV lower). Here k is in the reciprocal axes of the conventional cell. Valleys with a barrier of under 15 meV between them count as one.", "The highest power factor is sought among the dopings of 10¹⁷ to 10²¹ per cm³ that give the coefficient the carriers' own sign, and leave the Fermi level within 0.5 eV of the gap. At 300, 600 and 900 K it is still rising at one of those limits. At 300 K its coefficient is under 100 μV/K in size, so the carriers' own conduction of heat would leave a poor thermoelectric."]}, "run_times": {"this_property": ["r²SCAN single point, 2 runs (8 atoms): 12 s (4×4×4 k-mesh) and 23 s (200 k-points) on 4 vCPUs (AMD EPYC).", "r²SCAN single point with band energies, 3 runs (8 atoms, 128 k-points): from 17 s (bands at 4 k-points) to 46 s (bands at 110 k-points) on 4 vCPUs (AMD EPYC), summing to 83 s.", "r²SCAN+SOC single point with band energies, 4 runs (8 atoms, 96 k-points): from 20 s (bands at 31 k-points) to 41 s (bands at 123 k-points) on 16 vCPUs (AMD EPYC), summing to 2.0 min.", "BoltzTraP2, band interpolation and Boltzmann transport (8 atoms, 12 bands, 258 irreducible k-points): 13 s on 4 vCPUs (Intel Xeon).", "BoltzTraP2, band interpolation and search for valleys (8 atoms, 12 bands, 258 irreducible k-points): 11 s on 4 vCPUs (Intel Xeon).", "Together these used 41 vCPU-minutes."]}}